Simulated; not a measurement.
{"formula": "ZnSe", "space_group": "P6_3mc", "property": "surface energy and band edges", "of": {"face": "(2 1 -3 0)", "termination": "half a plane of ZnSe, with ZnSe at 0.44 Å beneath it as cut"}, "method": {"name": "r²SCAN on a slab, with HSE06 for the band edges that are marked so", "program": "dft", "known_error": "In our tests on ten faces, ionisation energies were on average 0.4 eV off in HSE06 and 0.8 in r²SCAN, and up to 1.1 and 1.7 too low (MgO), and seven faces' affinities 0.3 and 0.4 eV off on average, and up to 0.9 and 1.2; the surface energy is untested."}, "notes": ["The cut leaves half of one plane on each side, and a face that ends in a whole plane can have very different values.", "The cut breaks 8.6 Zn–Se (2.45 Å) bonds per nm², for the two new faces together.", "The slab is bare and stoichiometric. A learned potential (PET-OMat) chose its cut and starting positions, from which r²SCAN relaxed it, with its middle held. A reconstruction may have been missed.", "The remaining notes are on the crystal's structure and ground state.", "A crystal with this formula and space group has been made, but this one began from another, predicted structure, and needn't have the same arrangement of atoms.", "The gap in r²SCAN is typically 20 to 30% too narrow, by our tests."], "values": {"surface_energy_J_per_m2": 0.47, "ionisation_energy_eV": 5.95, "electron_affinity_eV": 4.07, "ionisation_energy_hse06_eV": 6.3, "electron_affinity_hse06_eV": 3.87, "gap_at_face_eV": 1.88, "tensile_surface_stress_averaged_over_directions_N_per_m": 0.2, "outer_atoms_move_out_from_slab_middle_A": {"Zn": -0.59, "Se": 0.09}}, "measured": ["Measured on ZnSe (F-43m): electron affinity 4.09 eV (300 K).", "Measured on ZnSe (F-43m): electron affinity 4.09 eV (approximate value).", "Measured on ZnSe (F-43m): electron affinity 4.1 eV.", "Measured on ZnSe (F-43m): ionisation energy 6.82 eV (vacuum-cleaved surface).", "Measured on ZnSe (F-43m): ionisation energy 6.7 eV (approximate).", "Measured on ZnSe (F-43m): surface energy 0.6 J/m² ((110) face, fracture energy, fracture experiments)."], "structure": {"cell": {"a": 4.005, "c": 19.65}, "sites": [["Zn", "2a", 0, 0, 0], ["Zn", "2b", "1/3", "2/3", 0.1669], ["Zn", "2b", "1/3", "2/3", 0.8333], ["Se", "2a", 0, 0, 0.1251], ["Se", "2b", "1/3", "2/3", 0.2917], ["Se", "2b", "1/3", "2/3", 0.9581]], "relaxed_in": "r²SCAN", "starting_structure": "a calculated one from the Alexandria database", "slab": {"atoms": 144, "thickness_A": 15.7, "surface_cell": {"a": 10.6, "b": 19.65, "gamma": 90.0}}}, "ground_state": {"method": "r²SCAN", "program": "dft", "energy_above_hull_meV_per_atom": 0, "magnetic_order": "none"}, "notes_on_the_results": {"notes": ["Another cut of this face gives 0.52 J/m²."]}, "run_times": {"this_property": ["The learned potential PET-OMat, first guess at the structure, which DFT may not use (12 atoms): 9 s on 4 vCPUs (Intel Xeon).", "The learned potential PET-OMat, screening and relaxations of candidate slabs, 3 runs (at most 128 atoms): from 49 s (1 face) to 3.9 min (13 faces) on 16 vCPUs (Intel Xeon), summing to 6.3 min.", "r²SCAN relaxation in a fixed cell, 11 runs (cell with vacuum): from 23 s (36 atoms, 4 k-points, 7 steps) to 3.6 min (144 atoms, 2 k-points, 5 steps) on 16 vCPUs, summing to 13 min.", "r²SCAN single point, 13 runs: from 19 s (36 atoms, 10 k-points, cell with vacuum) to 4.2 min (144 atoms, 4 k-points, cell with vacuum) on 16 vCPUs, summing to 19 min.", "r²SCAN single point, 7 runs: from 23 s (12 atoms, 72 k-points) to 2.2 min (36 atoms, 10 k-points, cell with vacuum) on 4 vCPUs (Intel Xeon), summing to 8.0 min.", "r²SCAN single point with band energies, 5 runs (cell with vacuum): from 89 s (60 atoms, 14 k-points, bands at 15 k-points) to 13 min (144 atoms, 4 k-points, bands at 9 k-points) on 16 vCPUs, summing to 29 min.", "r²SCAN single point with band energies, 2 runs (12 atoms, bands at 1 k-point): 13 s (50 k-points) and 16 s (72 k-points) on 4 vCPUs (Intel Xeon).", "HSE06 single point (12 atoms, 72 k-points): 30 s on 16 vCPUs (AMD EPYC).", "HSE06 single point, 5 runs (cell with vacuum): from 99 s (36 atoms, 4 k-points) to 8.2 min (36 atoms, 10 k-points) on 16 vCPUs, summing to 21 min.", "Together these used 24 vCPU-hours.", "These runs were for 5 cuts of its faces together."]}}